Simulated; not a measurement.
{"formula": "YGe", "space_group": "Cmcm", "property": "orbital make-up of the electronic states", "method": {"name": "r²SCAN, with Löwdin's projections of the states", "program": "our DFT code", "known_error": "In our tests on 61 crystals, our DFT code and VASP agreed within 0.05 eV on a centre and 1 point on a share nine times in ten, but another choice of orbitals often changes a share by 10 to 60% of itself, and typically moves a centre by 0.1 eV, or by 0.3 for an early metal's d and 0.7 for a metal's p."}, "notes": ["Our DFT code projects the states on free atoms' orbitals, made orthogonal by Löwdin's method, and our own script averages over energy, so counts and shares are approximate.", "A shell's centre is the mean energy of the middle 80% of its filled states, over all its element's atoms, and its marks are the means around their 10% and 90% points. Its count includes its share of the bonds, so a formally empty shell has one too.", "Energies are from the Fermi level, and states are counted down to −17 eV. A shell may have gaps between its marks, so its centre is a mean and needn't be a level. Weight in a distant band can pull a mark far out, and the centre too.", "Densities of states are of both spins, and are converged to about 5%, except beside narrow peaks and in dips. Those at the Fermi level are averaged over about 0.1 eV, so beside a steep edge they take in its tail.", "The rest of the states lies in shells that aren't named, such as most elements' outer s, or in no orbital, as between the atoms. Most metals' empty p shells aren't projected on, so their neighbours' counts and shares take in part of that weight.", "The d shell of Y is wide enough to take in part of the neighbours' states, so its weight in the filled states and at the Fermi level can be too high."], "values": {"filled_shells": {"Y 4d": {"electrons_per_atom": 2.1, "centre_eV": -2.15, "lower_mark_eV": -7.3, "upper_mark_eV": -0.3}, "Ge 4s": {"electrons_per_atom": 1.3, "centre_eV": -8.8, "lower_mark_eV": -10.7, "upper_mark_eV": -5.9}, "Ge 4p": {"electrons_per_atom": 2.9, "centre_eV": -2.8, "lower_mark_eV": -5.8, "upper_mark_eV": -1.2}}, "states_at_the_fermi_level_per_eV_per_atom": 0.44, "mean_states_per_eV_per_atom_in_ranges_from_the_fermi_level": {"−1.5 to 0 eV": 0.44, "−0.3 to 0 eV": 0.46, "0 to 0.3 eV": 0.47, "0 to 1.5 eV": 0.45}, "shares_at_the_fermi_level_percent": {"Y 4d": 74, "Ge 4p": 21, "Ge 4s": 1, "the rest": 4}, "states_at_the_fermi_level_per_eV_per_atom_of_its_element": {"Y 4d": 0.65, "Ge 4s": 0.006, "Ge 4p": 0.19}}, "structure": {"cell": {"a": 4.286, "b": 10.728, "c": 3.955}, "sites": [["Y", "4c", 0, 0.1384, 0.25], ["Ge", "4c", 0, 0.4152, 0.25]], "relaxed_in": "r²SCAN", "starting_structure": "a calculated one from the Materials Project"}, "ground_state": {"method": "r²SCAN", "program": "our DFT code", "energy_above_hull_meV_per_atom": 0, "magnetic_order": "none"}, "notes_on_the_results": {"notes": ["Within 1.5 eV of the Fermi level the density of states, per eV and atom and averaged over about 0.1 eV, is highest (0.66) at −0.70 eV. Within 1.5 eV of the Fermi level it is lowest (0.21) at −1.45 eV."]}, "run_times": {"this_property": ["Our DFT code, r²SCAN single point with density of states (4 atoms, 9×9×9 k-mesh, 17×17×17 k-mesh for the density of states): 10 s on 16 vCPUs (AMD EPYC)."]}}